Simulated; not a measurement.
{"formula": "Hf2Ti3In2", "space_group": "C2/m", "property": "relaxed structure and formation energy", "method": {"name": "r²SCAN", "program": "dft", "known_error": "On alloys and other crystals with few anions or none in our tests, it missed measured formation enthalpies by 0.05 eV per atom and volumes by 1.5% on average. Its competing phases and elements may have used any of our builds. Put on one zero, their energies agreed within 0.13 meV per atom in nine of ten, but about one magnetic run in fifty ended in another state."}, "notes": ["A learned potential took the relaxation's first steps, and DFT finished it. No distortion of lower symmetry was looked for, except any that an order of spins or orbitals brings, so the crystal may be unstable against one.", "The values with spin–orbit coupling rest on a further run, with no atom moved and the spins started along c. All the others leave it out.", "The hull is built from a list of measured and predicted phases of these elements, in the same method. Most of those were relaxed by a learned potential and then loosely by DFT, which in a few left the potential's cell as it was.", "In our tests the cohesive energies of 22 transition metals missed by 0.4 eV per atom on average, and a compound carries its elements' errors in proportion.", "The states at the Fermi level are averaged over about 0.1 eV.", "A label such as Ti1 counts that element's sites, in the structure's order.", "The formation energy is relative to hcp Hf, ω-Ti (lower in r²SCAN than its usual form) and tetragonal In.", "Our list of phases has no other structure of this formula, so none was compared.", "r²SCAN can give a metal moments that are too large, or that the real one lacks, and can choose the wrong order."], "values": {"formation_energy_eV_per_atom": -0.145, "energy_above_hull_meV_per_atom": 62, "cohesive_energy_eV_per_atom": 4.66, "band_gap_eV": 0.0, "states_at_fermi_level_per_eV_per_atom": 0.64, "unenhanced_sommerfeld_coefficient_mJ_per_K2_per_mol_of_atoms": 1.5, "density_g_per_cm3": 8.67, "volume_Å3_per_atom": 19.99, "magnetic_order": "antiferromagnetic", "kind_of_order_is_decided_in_this_method": true, "net_moment_μB_per_formula_unit": 0.0, "formation_energy_with_spin_orbit_eV_per_atom": -0.149, "band_gap_with_spin_orbit_eV": 0.0, "states_at_fermi_level_with_spin_orbit_per_eV_per_atom": 0.65, "dimensions_of_bonding": 3, "is_polar": false, "nearest_neighbours_Å": {"Ti–Ti": 2.82, "Hf–Ti": 2.95, "Ti–In": 2.95}, "neighbours": {"Hf": "6 Ti (2 at 2.95, 3 at 2.98 and 1 at 3.65 Å), 5 In (2 at 3.06, 2 at 3.08 and 1 at 3.38 Å) and 3 Hf (1 at 3.34 and 2 at 3.51 Å)", "Ti1": "4 Ti at 2.89 Å, 4 Hf at 2.98 Å and 2 In at 3.10 Å", "Ti2": "4 Ti (2 at 2.82 and 2 at 2.89 Å), 3 In (2 at 2.95 and 1 at 3.44 Å) and 4 Hf (2 at 2.95, 1 at 2.98 and 1 at 3.65 Å) [3 more Ti at 3.51 to 3.56 Å]", "In": "4 Ti (2 at 2.95, 1 at 3.10 and 1 at 3.44 Å), 4 In (2 at 2.96 and 2 at 3.51 Å) and 5 Hf (2 at 3.06, 2 at 3.08 and 1 at 3.38 Å)"}, "lowest_mixture_of_other_formulas": [{"formula": "Ti3In", "space_group": "I4/mmm", "share_of_atoms": 0.571, "formation_energy_eV_per_atom": -0.197, "structure_is_from": "the Materials Project"}, {"formula": "Hf2In", "space_group": "I4/mmm", "share_of_atoms": 0.429, "formation_energy_eV_per_atom": -0.22, "structure_is_by_analogy": true}], "energy_above_that_mixture_meV_per_atom": 62}, "structure": {"cell": {"a": 11.133, "b": 3.512, "c": 7.335, "beta": 102.66}, "sites": [["Hf", "4i", 0.4189, 0, 0.2793], ["Ti", "2a", 0, 0, 0], ["Ti", "4i", 0.2916, 0, 0.8768], ["In", "4i", 0.1464, 0, 0.4117]], "relaxed_in": "r²SCAN", "before_relaxation": {"source": "a calculated one from the Alexandria database", "space_group": "C2/m", "cell": {"a": 11.37, "b": 3.463, "c": 7.316, "beta": 103.49}, "sites": [["Hf", "4i", 0.4182, 0, 0.276], ["Ti", "2a", 0, 0, 0], ["Ti", "4i", 0.2905, 0, 0.8845], ["In", "4i", 0.1454, 0, 0.4069]]}}, "run_times": {"relaxation_and_ground_state": ["The learned potential PET-MAD, first guess at the structure, which DFT may not use (7 atoms): 10 s on 4 vCPUs (AMD EPYC).", "r²SCAN single point, 2 runs (7 atoms): 15 s (384 k-points, light settings) and 17 s (60 k-points, spin-polarised) on 4 vCPUs (Intel Xeon).", "r²SCAN single point, 18 runs (spin-polarised): from 16 s (7 atoms, 384 k-points, light settings) to 3.6 min (14 atoms, 192 k-points, light settings) on 16 vCPUs (Intel Xeon), summing to 17 min.", "r²SCAN relaxation, 6 runs (spin-polarised): from 30 s (7 atoms, 288 k-points, 7 steps) to 87 s (14 atoms, 144 k-points, 7 steps) on 16 vCPUs, summing to 5.5 min.", "r²SCAN single point with band energies (14 atoms, 384 k-points, bands at 241 k-points, spin-polarised): 1.7 min on 16 vCPUs (Intel Xeon).", "r²SCAN single point with density of states (14 atoms, 81 k-points, 648-point k-mesh for the density of states, spin-polarised): 36 s on 16 vCPUs (Intel Xeon).", "r²SCAN+SOC single point with density of states (14 atoms, 81 k-points, 648-point k-mesh for the density of states): 2.6 min on 16 vCPUs (Intel Xeon).", "Together these used 7.5 vCPU-hours."]}}